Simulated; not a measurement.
{"formula": "VW2Mo", "space_group": "F-43m", "property": "phonon-limited electrical resistivity", "method": {"name": "Harmonic phonons and their coupling to the electrons by linear response in r²SCAN, without spin–orbit coupling, and then the Boltzmann equation, whose result our own script scales to the converged plasma energy", "program": "dft", "known_error": "In our tests it gave 0.35 to 1.6 times the measured resistivities of 37 compounds, and typically 0.85 times."}, "notes": ["W and Mo are ordered here on sites with like surroundings, over which a real sample may mix them at random. The resistivity is the ordered model's. Scattering by disorder is left out, and can far outweigh the phonons', so the disordered alloy's may be many times higher.", "The mesh of phonons stands for a supercell 13 Å wide. The electrons' smearing of 0.4 eV, with which the phonons were calculated, can hide a weak charge-density wave. For the sums over the Fermi surface, the phonons and their coupling were interpolated onto a much denser mesh.", "The wire is a square one along an edge of the cubic cell, whose walls scatter every electron diffusely. Wires in other directions may differ: in our two tests on cubic metals, they gave up to 7% more in NiAl, and about twice as much in ReO₃.", "Spin–orbit coupling is left out, which may matter with W.", "In our tests on 20 superconductors, λ in r²SCAN was typically 1.5 times the value inferred from experiment."], "caution": "Some of these results are doubtful; see the notes after them.", "values": {"resistivity_300K_microohm_cm": 4.3, "resistivity_rise_300K_percent_per_K": 0.39, "resistivity_77K_microohm_cm": 0.45, "resistivity_of_8nm_wire_along_best_of_three_axes_300K_microohm_cm": 16, "current_weighted_mean_free_path_300K_nm": 21, "drude_lifetime_300K_fs": 22, "electronic_thermal_conductivity_by_wiedemann_franz_300K_W_per_m_K": 170, "plasma_energy_eV": 7.1, "root_mean_square_fermi_speed_1e6_m_per_s": 0.84, "states_of_both_spins_at_fermi_level_per_eV_per_atom": 0.42, "electron_phonon_coupling_lambda": 0.2, "transport_electron_phonon_coupling": 0.21, "phonon_energy_below_which_half_of_the_transport_coupling_lies_meV": 27, "phonon_energy_below_which_half_of_the_resistivity_at_77K_lies_meV": 21}, "structure": {"cell": {"a": 6.236}, "sites": [["V", "4a", 0, 0, 0], ["W", "4b", 0.5, 0.5, 0.5], ["W", "4c", 0.25, 0.25, 0.25], ["Mo", "4d", 0.75, 0.75, 0.75]], "relaxed_in": "r²SCAN", "starting_structure": "a calculated one from the Open Quantum Materials Database"}, "ground_state": {"method": "r²SCAN", "program": "dft", "energy_above_hull_meV_per_atom": 2, "magnetic_order": "none"}, "notes_on_the_results": {"notes": ["In μΩ cm, the resistivity is 1207 times the transport coupling, λ_tr, over the square of the plasma energy in eV, times 0.92 for how fully 300 K excites the phonons, and times 0.96 for the rest: the current favours the states that scatter least, and the bands change within kT of the Fermi level. The rise with temperature and the value at 77 K are by Ziman's formula, which at 77 K lay 10 to 80% above the full Boltzmann equation in our tests.", "The mean free path isn't scaled to the converged plasma energy, and its convergence with the mesh for the Fermi surface wasn't checked. With an eighth of the points on the mesh for the Fermi surface, the resistivity comes out within 1%, and the wire's differs by under 1%. The full mesh's density of states is within 3% of the converged one. The phonons' own mesh wasn't refined. The phonons were calculated directly at none of the wavevectors that would double the primitive cell, so an instability there could be missed."]}, "run_times": {"this_property": ["r²SCAN single point (4 atoms, 5×5×5 k-mesh): 3 s on 4 vCPUs (AMD EPYC).", "r²SCAN relaxation, 2 runs (4 atoms, 2 steps): 4 s (9×9×9 k-mesh) and 8 s (15×15×15 k-mesh) on 4 vCPUs (AMD EPYC).", "r²SCAN DFPT electron–phonon coupling with its ground state, Boltzmann resistivity and Eliashberg equations (4 atoms, 9×9×9 k-mesh, 3×3×3 q-mesh, 22×22×22 fine k- and q-mesh): 9.7 min on 16 vCPUs (Intel Xeon).", "Together these used 2.6 vCPU-hours."]}}